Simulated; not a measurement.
{"formula": "TaNb5Ru2", "space_group": "I4/mmm", "property": "Mössbauer parameters", "of": {"nucleus": "99Ru"}, "method": {"name": "r²SCAN", "program": "dft", "known_error": "In our tests its isomer shifts missed 11 measured ones by 0.06 mm/s on average, of a range of 1.9."}, "notes": ["The parameters are for atoms at rest. Velocities are for the γ ray of 89.4 keV. The coupling is eQVzz, for the excited level's tabulated quadrupole moment Q of +231 mb (Stone, IAEA, INDC(NDS)-0833, 2021).", "The isomer shift is against Ru metal, from the density at the nucleus by a straight line that is fitted to the measured shifts of 11 sites. Four of those are complex ions, which we calculated in salts of our own choice. We haven't compared this nucleus's calculated couplings with measured ones.", "Spin–orbit coupling is left out, which can move the gradients at and beside Ta. In our tests it moved some heavy elements' by next to nothing, and Bi's in Bi₂Se₃ by over half."], "values": {"sites": {"Ru": {"isomer_shift_mm_per_s": 0.05, "quadrupole_coupling_mm_per_s": 0.64, "Vzz_1e21_V_per_m2": 8.29, "asymmetry": 0.12, "Vzz_axis": "along c"}}}, "structure": {"cell": {"a": 6.447, "c": 6.436}, "sites": [["Ta", "2a", 0, 0, 0], ["Nb", "2b", 0, 0, 0.5], ["Nb", "8f", 0.25, 0.25, 0.25], ["Ru", "4c", 0, 0.5, 0]], "relaxed_in": "r²SCAN", "starting_structure": "a calculated one from the Alexandria database"}, "ground_state": {"method": "r²SCAN", "program": "dft", "energy_above_hull_meV_per_atom": 28, "magnetic_order": "none"}, "notes_on_the_results": {"notes": ["By Löwdin's projections, Ru's d orbitals hold 7.25 electrons, and dxy + dx²−y² − (dxz + dyz)/2 − dz² is +0.04, with z along the axis of Vzz. These counts move charge from anions to cations, so they compare only between sites with like neighbours, and to about 0.03 electron. A positive imbalance makes Vzz more positive, but uneven p orbitals, which aren't counted, often outweigh it."]}, "run_times": {"this_property": ["r²SCAN single point with electric field gradients (8 atoms, 2,916 k-points): 12 s on 16 vCPUs (AMD EPYC).", "r²SCAN single point with electric field gradients (8 atoms, 1,372 k-points): 22 s on 4 vCPUs (AMD EPYC).", "r²SCAN single point (8 atoms, 9×9×9 k-mesh): 16 s on 4 vCPUs (AMD EPYC).", "Together these used 5.7 vCPU-minutes."]}}